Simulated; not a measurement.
{"formula": "Sr3Mg2Al9", "space_group": "Immm", "property": "plasma frequency and Fermi velocity", "method": {"name": "r²SCAN", "program": "The DFT code and BoltzTraP2 26.3.1", "known_error": "In our tests on 28 metals, its plasma frequencies missed the measured ones by 13% in the median and were mostly too high, most of all in the magnets Fe and FeSn, at 1.7 and 2.6 times the measured."}, "notes": ["BoltzTraP2 interpolated the bands from 2022 irreducible k-points. The sums over the Fermi surface are at 300 K, without spin–orbit coupling. The plasma frequency is Drude's, unscreened. All electrons are taken to have one mean free path λ, which isn't calculated. Correlations that make electrons heavier are left out."], "structure": {"cell": {"a": 4.599, "b": 10.065, "c": 13.825}, "sites": [["Sr", "2a", 0, 0, 0], ["Sr", "4i", 0, 0, 0.3015], ["Mg", "4h", 0, 0.1923, 0.5], ["Al", "2d", 0.5, 0, 0.5], ["Al", "8l", 0, 0.2769, 0.1464], ["Al", "8l", 0, 0.3647, 0.337]], "relaxed_in": "r²SCAN", "starting_structure": "a calculated one from the Alexandria database"}, "values": {"plasma_frequency_eV": 3.71, "rms_fermi_velocity_1e5_m_per_s": 5.77, "resistivity_times_mean_free_path_1e-16_ohm_m2": 22.6, "lowest_plasma_frequency_eV": 3.09, "highest_plasma_frequency_eV": 4.33, "resistivity_times_mean_free_path_along_best_axis_1e-16_ohm_m2": 19.0, "resistivity_times_mean_free_path_along_worst_axis_1e-16_ohm_m2": 27.7}, "ground_state": {"method": "r²SCAN", "program": "dft", "energy_above_hull_meV_per_atom": 36, "magnetic_order": "none"}, "notes_on_the_results": {"notes": ["The plasma frequency is 4.33 eV along c, 3.60 along a and 3.09 along b, with a root mean square of 3.71. On their own k-mesh, these sums have 0.36 states per eV and atom at the Fermi level.", "The resistivity times λ is 19.0 × 10⁻¹⁶ Ω m² along c, 22.6 along a and 27.7 along b, with a harmonic mean of 22.6."]}, "run_times": {"this_property": ["r²SCAN single point with band energies, 9 runs (14 atoms, 135 k-points): from 9 s (bands at 54 k-points) to 48 s (bands at 2,022 k-points) on 16 vCPUs (AMD EPYC), summing to 3.0 min.", "BoltzTraP2, band interpolation and Boltzmann transport, 5 runs (14 atoms, 6 bands): from 4 s (54 irreducible k-points) to 25 s (2,022 irreducible k-points) on 4 vCPUs (AMD EPYC), summing to 49 s.", "Together these used 52 vCPU-minutes."]}}